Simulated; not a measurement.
{"formula": "RbAgMgS2", "space_group": "Cmme", "property": "electric field gradients and quadrupole couplings", "method": {"name": "r²SCAN+rVV10", "program": "dft", "known_error": "In our tests on 74 crystals, 83 quadrupole couplings of various elements lay typically 10% from the measured ones, and within 25% four times in five, though small ones can be far off."}, "notes": ["The gradients are for atoms at rest. Vzz is the tensor's principal value of largest size. A coupling is the size of eQVzz/h, for the isotope's tabulated quadrupole moment Q (Stone, IAEA, INDC(NDS)-0833, 2021).", "The remaining notes are on the crystal's structure and ground state.", "r²SCAN+rVV10 puts Cu's and Ag's filled d levels too high, so such a compound's gap is typically 0.6 to 1.1 eV too narrow, and can close."], "values": {"sites": {"Rb": {"Vzz_1e21_V_per_m2": -0.35, "asymmetry": 0.66, "isotope": "87Rb", "quadrupole_coupling_size_MHz": 1.12, "highest_NQR_line_MHz": 0.597}, "Ag": {"Vzz_1e21_V_per_m2": -23.2, "asymmetry": 0.38}, "Mg": {"Vzz_1e21_V_per_m2": 1.07, "asymmetry": 0.08, "Vzz_axis": "along c", "isotope": "25Mg", "quadrupole_coupling_size_MHz": 5.16, "highest_NQR_line_MHz": 1.55}, "S": {"Vzz_1e21_V_per_m2": 5.01, "asymmetry": 0.36, "isotope": "33S", "quadrupole_coupling_size_MHz": 8.4, "highest_NQR_line_MHz": 4.29}}}, "structure": {"cell": {"a": 6.096, "b": 13.746, "c": 6.038}, "sites": [["Rb", "4g", 0, 0.25, 0.2318], ["Ag", "4c", 0, 0, 0], ["Mg", "4b", 0.25, 0, 0.5], ["S", "8m", 0, 0.1101, 0.6997]], "relaxed_in": "r²SCAN+rVV10", "starting_structure": "a calculated one from the Alexandria database"}, "ground_state": {"method": "r²SCAN+rVV10", "program": "dft", "energy_above_hull_meV_per_atom": 4, "magnetic_order": "none"}, "run_times": {"this_property": ["r²SCAN+rVV10 single point with electric field gradients (10 atoms, 144 k-points): 26 s on 4 vCPUs (Intel Xeon)."]}}